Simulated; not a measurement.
{"formula": "CaCu2S2", "space_group": "P-3m1", "property": "point defect", "of": {"defect": "interstitial Cu"}, "method": {"name": "HSE06 supercell at one k-point, with the atoms held where r²SCAN left them after a search in PBEsol, and corrected for its size", "program": "VASP 6.6.1, with our DFT code for the band gap and the permittivities, and pydefect 0.10.1 for the correction", "known_error": "This sort of defect wasn't checked systematically, but donors' levels deeper than 0.1 eV were 0.3 eV from measured ones on average, and anion vacancies' 0.5 eV."}, "notes": ["Charges from +3 to −1 were calculated, in a supercell of 60 atoms whose images lie 10.1 Å apart. There, at one mean-value k-point, away from Γ, VASP relaxed twelve defect structures with PBEsol, and then, with r²SCAN, the best at each charge that the defect held. A relaxation stops, often at its first step in the second functional, once it is predicted to gain under 4 meV more in the first or 8 meV in the second, and that gain is counted. One that runs out of steps may have up to 50 meV left. The size correction (after Kumagai and Oba) uses a static permittivity of 12.3 to 13.0 by axis.", "Where Cu has a partly filled d or f shell, its levels are less sure, since its structures and spins come from semilocal functionals, and a hybrid too can misplace such a shell.", "Each charge's spin was chosen at a k-point that splits degenerate levels, and in PBEsol unless another came close there, so a higher one may be the true one. Only its likeliest places were calculated, so a lower one may have been missed. Only the nearest neighbours are listed, so longer bonds may be left out.", "The remaining notes are on the crystal's structure and ground state.", "r²SCAN puts Cu's and Ag's filled d levels too high, so such a compound's gap is typically 0.6 to 1.1 eV too narrow, and can close."], "caution": "Some of these results are doubtful; see the notes after them.", "structure": {"cell": {"a": 3.894, "c": 6.506}, "sites": [["Ca", "1a", 0, 0, 0], ["Cu", "2d", "1/3", "2/3", 0.3744], ["S", "2d", "1/3", "2/3", 0.7412]], "relaxed_in": "r²SCAN", "starting_structure": "a measured one from the Crystallography Open Database"}, "values": {"host_band_gap_eV": 2.42, "stable_charges": [1, 0], "transition_levels": [{"charges": "+1/0", "above_valence_band_eV": 2.31, "below_conduction_band_eV": 0.11}]}, "ground_state": {"method": "r²SCAN", "program": "our DFT code", "energy_above_hull_meV_per_atom": 17, "magnetic_order": "none"}, "notes_on_the_results": {"notes": ["VASP then ran HSE06 on three of the defect's structures and on the perfect cell, with the atoms held. Those are the states that were stable in r²SCAN or might become so, with any other spin that lay lowest in PBEsol but that neither of the two could hold, and the hybrid hasn't tested any other charge. The valence-band top is the perfect cell's highest level, moved by r²SCAN's step from its k-point to the true top, and the gap of 2.4 eV is HSE06's by our DFT code.", "As the Fermi level rises through the gap, the defect's charge goes from +1 to 0. (+1/0) lies 2.31 eV above the valence-band top and 0.11 eV below the conduction-band bottom. No negative state was found to be stable in the gap (though the crossing (0/−1) lies only 0.06 eV inside the conduction band).", "Counting from the valence-band top, the study from r²SCAN's energies, in the same gap, has (+1/0) at 2.26 eV; (0/−1) at 2.40 eV.", "At a charge of +1, it has 4 S at 2.38 to 2.86 Å and 6 Cu at 2.46 to 2.73 Å, and one Cu atom has moved 0.8 Å away from it. At a charge of 0, with one unpaired electron, it has 3 S at 2.40 to 2.69 Å and 6 Cu at 2.44 to 2.63 Å, and one Cu atom has moved 0.9 Å off its site.", "HSE06 often makes so wide a gap too narrow, by a few tenths of an eV or, in the widest, by over 2 eV, so levels may lie further from one edge or both than is given, and one just inside the true gap may be missed.", "The remaining notes are on the crystal's structure and ground state.", "Only estimates put some other structures of this formula higher, so one may still be lower. They rest partly on a stored DFT result in our DFT code's r²SCAN+rVV10, shifted by a fit to the scale of our DFT code's r²SCAN, and partly on a structure that a learned potential relaxed, and DFT didn't."]}, "run_times": {"this_property": ["Our DFT code, r²SCAN single point (5 atoms, 144 k-points): 5 s on 4 vCPUs (AMD EPYC).", "Our DFT code, HSE06 single point with band energies (5 atoms, 144 k-points, bands at 2 k-points): 21 s on 16 vCPUs (AMD EPYC).", "Our DFT code, r²SCAN single point with band energies (5 atoms, 243 k-points, bands at 4 k-points): 5 s on 4 vCPUs (AMD EPYC).", "Our DFT code, r²SCAN DFPT Γ-point phonons, permittivity and Born charges with their ground state (5 atoms, 196 k-points, further k-points of its own for the field's response): 46 s on 4 vCPUs (AMD EPYC).", "pydefect, finite-size charge corrections, 13 runs: 2 to 3 s each on 4 vCPUs, summing to 31 s.", "Its runs, timed or not, include those on the perfect crystal, and the semilocal search for the defect's structures."]}}